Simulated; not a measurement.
{"formula": "TlMnSn2Cl8", "space_group": "P-1", "property": "effective masses", "method": {"name": "r²SCAN+U+rVV10 without spin–orbit coupling or phonons, as the bare bands' conductivity masses, averaged over each edge's carriers at 300 K", "program": "The DFT code and BoltzTraP2 26.3.1", "known_error": "We have no test on magnets, whose masses depend strongly on the functional and the U."}, "notes": ["A carrier's mass is the harmonic mean over directions.", "The distance to the next band is the least at one k-point, among the states within 0.1 eV of the edge.", "A density-of-states mass is that of one band with both spins which would hold as many carriers.", "The moments are held in their order, which a real crystal may have lost at 300 K. Another order, even of nearly the same energy, can halve or double a heavy mass.", "These masses can depend strongly on the U, and with the same U two codes differed by a quarter in one of our tests. Real carriers in such a crystal may hop as small polarons, which are left out.", "Coordinates of k are in the reciprocal axes of the conventional cell.", "The remaining notes are on the crystal's structure and ground state.", "In our tests on five chlorides and bromides, the gap in r²SCAN with a U was up to 1.5 eV too narrow.", "r²SCAN+U+rVV10 can choose the wrong magnetic order, or give one to a crystal that really has none."], "caution": "Some of these results are doubtful; see the notes after them.", "values": {"electron_mass_mₑ": 1.7, "electron_masses_by_direction_mₑ": {"at 3° from [1−11]": 0.78, "at 26° from b": 1.9, "at 14° from [10−1]": 38}, "electron_density_of_states_mass_mₑ": 2.1, "effective_density_of_conduction_states_at_300_K_per_cm3": 7.4e+19, "conduction_bottom_at": "zone-boundary point k = (0.5, 0.5, 0.5)", "distance_to_the_next_conduction_band_of_its_spin_eV": 2.79, "distance_to_the_conduction_bottom_of_the_other_spin_eV": 2.33, "hole_mass_mₑ": 1.2, "hole_masses_by_direction_mₑ": {"at 14° from [1−1−1]": 0.87, "at 25° from the normal to the ac plane": 0.99, "at 14° from a": 3.6}, "hole_density_of_states_mass_mₑ": 1.2, "effective_density_of_valence_states_at_300_K_per_cm3": 3.4e+19, "valence_top_at": "zone-boundary point k = (0, 0.5, 0.5)", "distance_to_the_next_valence_band_of_its_spin_eV": 0.3, "distance_to_the_valence_top_of_the_other_spin_eV": 0.0}, "structure": {"cell": {"a": 6.442, "b": 6.36, "c": 8.292, "alpha": 85.69, "beta": 71.48, "gamma": 85.21}, "sites": [["Tl", "1a", 0, 0, 0], ["Mn", "1b", 0, 0, 0.5], ["Sn", "2i", 0.391, 0.4482, 0.265], ["Cl", "2i", 0.0852, 0.276, 0.6239], ["Cl", "2i", 0.2087, 0.7752, 0.6265], ["Cl", "2i", 0.2434, 0.5293, 0.0032], ["Cl", "2i", 0.3554, 0.0588, 0.2226]], "relaxed_in": "r²SCAN+U+rVV10 (U = 1.7 eV on Mn)", "starting_structure": "a calculated one from the Alexandria database"}, "ground_state": {"method": "r²SCAN+U+rVV10", "program": "dft", "energy_above_hull_meV_per_atom": 122, "magnetic_order": "ferromagnetic", "kind_of_order_is_decided_in_this_method": false}, "notes_on_the_results": {"notes": ["The gap of these bands, 0.67 eV, is well under HSE06's, 1.40, but HSE06 can overstate the gaps of such compounds, so either may be the nearer.", "The remaining notes are on the crystal's structure and ground state.", "The crystal's relaxation moved far from the starting structure.", "The magnetic order is undecided, since the lowest states are too close to rank with confidence.", "The gap depends on the order: in r²SCAN+U+rVV10 and on the same k-points, another state, with opposed spins and no net moment, has a gap that is 0.06 eV wider."]}, "run_times": {"this_property": ["r²SCAN+U+rVV10 single point with band energies, 5 runs (12 atoms, 120 k-points, spin-polarised): from 47 s (bands at 100 k-points) to 74 s (bands at 270 k-points) on 16 vCPUs (Intel Xeon), summing to 4.8 min.", "BoltzTraP2, band interpolation and Boltzmann transport (12 atoms, 5 bands, 633 irreducible k-points): 8 s on 4 vCPUs (AMD EPYC).", "Together these used 78 vCPU-minutes."]}}